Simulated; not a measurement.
{"formula": "CaSc2S3", "space_group": "P-3m1", "property": "orbital make-up of the electronic states", "method": {"name": "r²SCAN, with Löwdin's projections of the states", "program": "our DFT code", "known_error": "In our tests on 61 crystals, our DFT code and VASP agreed within 0.05 eV on a centre and 1 point on a share nine times in ten, but another choice of orbitals often changes a share by 10 to 60% of itself, and typically moves a centre by 0.1 eV, or by 0.3 for an early metal's d and 0.7 for a metal's p."}, "notes": ["Our DFT code projects the states on free atoms' orbitals, made orthogonal by Löwdin's method, and our own script averages over energy, so counts and shares are approximate.", "A shell's centre is the mean energy of the middle 80% of its filled states, over all its element's atoms, and its marks are the means around their 10% and 90% points. Its count includes its share of the bonds, so a formally empty shell has one too.", "Energies are from the Fermi level, and states are counted down to −17 eV. A shell may have gaps between its marks, so its centre is a mean and needn't be a level. Weight in a distant band can pull a mark far out, and the centre too.", "Densities of states are of both spins, and are converged to about 5%, except beside narrow peaks and in dips. Those at the Fermi level are averaged over about 0.1 eV, so beside a steep edge they take in its tail.", "The rest of the states lies in shells that aren't named, such as most elements' outer s, or in no orbital, as between the atoms. Most metals' empty p shells aren't projected on, so their neighbours' counts and shares take in part of that weight.", "The empty d shell of Ca is projected on for the shares, and not for the counts.", "The d shells of Ca and Sc are wide enough to take in part of the neighbours' states, so their weight in the filled states and at the Fermi level can be too high."], "values": {"filled_shells": {"Sc 3d": {"electrons_per_atom": 1.9, "centre_eV": null, "lower_mark_eV": null, "upper_mark_eV": -0.3}, "S 3p": {"electrons_per_atom": 5.0, "centre_eV": -5.2, "lower_mark_eV": -6.6, "upper_mark_eV": -4.1}}, "states_at_the_fermi_level_per_eV_per_atom": 0.33, "mean_states_per_eV_per_atom_in_ranges_from_the_fermi_level": {"−1.5 to 0 eV": 0.22, "−0.3 to 0 eV": 0.29, "0 to 0.3 eV": 0.37, "0 to 1.5 eV": 0.76}, "shares_at_the_fermi_level_percent": {"Sc 3d": 84, "S 3p": 5, "Ca 3d": 4, "the rest": 7}, "states_at_the_fermi_level_per_eV_per_atom_of_its_element": {"Ca 3d": 0.089, "Sc 3d": 0.84, "S 3p": 0.031}}, "structure": {"cell": {"a": 3.786, "c": 9.287}, "sites": [["Ca", "1a", 0, 0, 0], ["Sc", "2d", "1/3", "2/3", 0.3515], ["S", "1b", 0, 0, 0.5], ["S", "2d", "1/3", "2/3", 0.8157]], "relaxed_in": "r²SCAN", "starting_structure": "a calculated one from the Open Quantum Materials Database"}, "ground_state": {"method": "r²SCAN", "program": "our DFT code", "energy_above_hull_meV_per_atom": 26, "magnetic_order": "none"}, "notes_on_the_results": {"notes": ["Part of Sc 3d lies far down, among the s bands, which pull its lower mark down to −9.8 eV, and can pull its centre too, which comes out at −3.51 eV, so neither is given as a value.", "Within 1.5 eV of the Fermi level the density of states, per eV and atom and averaged over about 0.1 eV, is highest (1.62) at the upper end of that range. Within 1.5 eV of the Fermi level it is lowest (0.058) at the lower end of that range."]}, "run_times": {"this_property": ["Our DFT code, r²SCAN single point with density of states, 2 runs (6 atoms, 484 k-points, 2,800-point k-mesh for the density of states): 5 to 9 s each on 16 vCPUs (AMD EPYC).", "Of these, the runs added for the analysis of the shells (methods run: r²SCAN) used 80 vCPU-seconds.", "Of these, the runs added for the analysis of the Fermi level (methods run: r²SCAN) used 2.4 vCPU-minutes.", "A calculation may also rest on runs that weren't added for it."]}}